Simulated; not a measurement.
{"formula": "La5Sn13", "space_group": "Immm", "property": "relaxed structure and formation energy", "method": {"name": "r²SCAN", "program": "dft", "known_error": "On alloys and other crystals with few anions or none in our tests, it missed measured formation enthalpies by 0.05 eV per atom and volumes by 1.5% on average. Its competing phases and elements may have used any of our builds. Put on one zero, their energies agreed within 0.13 meV per atom in nine of ten, but about one magnetic run in fifty ended in another state."}, "notes": ["A learned potential took the relaxation's first steps, and DFT finished it. No distortion of lower symmetry was looked for, except any that an order of spins or orbitals brings, so the crystal may be unstable against one.", "The values with spin–orbit coupling rest on a further run, with no atom moved. All the others leave it out.", "The hull is built from a list of measured and predicted phases of these elements, in the same method. Most of those were relaxed by a learned potential and then loosely by DFT, which in a few left the potential's cell as it was.", "The states at the Fermi level are averaged over about 0.1 eV.", "A label such as La1 counts that element's sites, in the structure's order.", "The formation energy is relative to double hcp La and grey Sn.", "Our list of phases has no other structure of this formula, so none was compared.", "r²SCAN puts grey tin, the reference for Sn, about 0.1 eV per atom too far below white tin, the metal (against the real difference in Mehl et al., arXiv:2010.07168). So a metal's formation energy can be about 0.1 eV too high for each Sn atom, as our fit to measured intermetallics also finds, with a wide scatter. That changes its energy above the hull only where elemental Sn is a competing phase."], "values": {"formation_energy_eV_per_atom": -0.61, "energy_above_hull_meV_per_atom": 13, "cohesive_energy_eV_per_atom": 4.06, "band_gap_eV": 0.0, "states_at_fermi_level_per_eV_per_atom": 0.38, "unenhanced_sommerfeld_coefficient_mJ_per_K2_per_mol_of_atoms": 0.89, "density_g_per_cm3": 7.04, "volume_Å3_per_atom": 29.34, "magnetic_order": "none", "formation_energy_with_spin_orbit_eV_per_atom": -0.613, "band_gap_with_spin_orbit_eV": 0.0, "states_at_fermi_level_with_spin_orbit_per_eV_per_atom": 0.38, "dimensions_of_bonding": 3, "is_polar": false, "nearest_neighbours_Å": {"Sn–Sn": 2.87, "La–Sn": 3.19}, "neighbours": {"La1": "12 Sn (4 at 3.19, 4 at 3.47 and 4 at 3.48 Å) [cuboctahedron]", "La2 and La3": "10 Sn at 3.32 to 3.66 Å", "Sn1": "4 La at 3.19 Å and 8 Sn (4 at 3.44 and 4 at 3.51 Å) [cuboctahedron]", "Sn2 and Sn6": "2 Sn at 2.92 Å (100° apart) and 6 La at 3.32 to 3.66 Å", "Sn3 and Sn4": "5 Sn at 2.87 to 3.19 Å and 2 La at 3.38 Å", "Sn5 and Sn7": "6 Sn at 3.19 to 3.51 Å and 4 La at 3.43 to 3.48 Å"}, "lowest_mixture_of_other_formulas": [{"formula": "La2Sn5", "space_group": "Cmmm", "share_of_atoms": 0.972, "formation_energy_eV_per_atom": -0.641, "structure_is_from": "the Materials Project"}, {"formula": "Sn", "share_of_atoms": 0.028}], "energy_above_that_mixture_meV_per_atom": 13}, "structure": {"cell": {"a": 4.462, "b": 4.557, "c": 51.933}, "sites": [["La", "2a", 0, 0, 0], ["La", "4i", 0, 0, 0.3991], ["La", "4j", 0.5, 0, 0.3261], ["Sn", "2c", 0.5, 0.5, 0], ["Sn", "4i", 0, 0, 0.1187], ["Sn", "4i", 0, 0, 0.222], ["Sn", "4i", 0, 0, 0.2772], ["Sn", "4j", 0.5, 0, 0.0514], ["Sn", "4j", 0.5, 0, 0.155], ["Sn", "4j", 0.5, 0, 0.4495]], "relaxed_in": "r²SCAN", "before_relaxation": {"source": "a guess, made by putting other elements into another crystal's structure, and relaxing or resizing it with learned potentials", "space_group": "Immm", "cell": {"a": 4.464, "b": 4.55, "c": 51.266}, "sites": [["La", "2a", 0, 0, 0], ["La", "4i", 0, 0, 0.3997], ["La", "4j", 0.5, 0, 0.3261], ["Sn", "2c", 0.5, 0.5, 0], ["Sn", "4i", 0, 0, 0.1181], ["Sn", "4i", 0, 0, 0.2215], ["Sn", "4i", 0, 0, 0.2775], ["Sn", "4j", 0.5, 0, 0.0511], ["Sn", "4j", 0.5, 0, 0.1549], ["Sn", "4j", 0.5, 0, 0.4499]]}}, "notes_on_the_results": {"notes": ["The relaxed crystal is itself among the listed phases, one built by analogy with a form of Dy₅Sn₁₃.", "No moments survive from a start with parallel spins."]}, "run_times": {"relaxation_and_ground_state": ["The learned potential PET-MAD, first guess at the structure, which DFT may not use (18 atoms): 12 s on 4 vCPUs (AMD EPYC).", "r²SCAN single point, 2 runs (18 atoms): 19 s (81 k-points, light settings) and 42 s (25 k-points, spin-polarised) on 4 vCPUs.", "r²SCAN single point, 2 runs (18 atoms): 24 s (169 k-points) and 32 s (81 k-points, spin-polarised, light settings) on 16 vCPUs (Intel Xeon).", "r²SCAN relaxation (18 atoms, 81 k-points, 5 steps): 17 s on 16 vCPUs (AMD EPYC).", "r²SCAN single point with band energies (18 atoms, 81 k-points, bands at 117 k-points): 63 s on 16 vCPUs (Intel Xeon).", "r²SCAN single point with density of states (18 atoms, 49 k-points, 392-point k-mesh for the density of states): 18 s on 16 vCPUs (AMD EPYC).", "r²SCAN+SOC single point with density of states (18 atoms, 49 k-points, 392-point k-mesh for the density of states): 71 s on 16 vCPUs (AMD EPYC).", "Together these used 65 vCPU-minutes."]}}